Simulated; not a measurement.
{"formula": "YSb3O9", "space_group": "Cmcm", "property": "electric field gradients and quadrupole couplings", "method": {"name": "r²SCAN", "program": "dft", "known_error": "In our tests on 74 crystals, 83 quadrupole couplings of various elements lay typically 10% from the measured ones, and within 25% four times in five, though small ones can be far off."}, "notes": ["The gradients are for atoms at rest. Vzz is the tensor's principal value of largest size. A coupling is the size of eQVzz/h, for the isotope's tabulated quadrupole moment Q (Stone, IAEA, INDC(NDS)-0833, 2021). A site's number counts its element's sites in the structure's order.", "Spin–orbit coupling is left out, which can move the gradients at and beside Sb. In our tests it moved some heavy elements' by next to nothing, and Bi's in Bi₂Se₃ by over half.", "The remaining notes are on the crystal's structure and ground state.", "The gap in r²SCAN is typically 20 to 30% too narrow, by our tests."], "caution": "Some of these results are doubtful; see the notes after them.", "values": {"sites": {"Y": {"Vzz_1e21_V_per_m2": -16.3, "asymmetry": 0.82}, "Sb1": {"Vzz_1e21_V_per_m2": 5.78, "asymmetry": 0.87, "Vzz_axis": "along a", "isotope": "121Sb", "quadrupole_coupling_size_MHz": 75.8, "highest_NQR_line_MHz": 20.5}, "Sb2": {"Vzz_1e21_V_per_m2": 6.47, "asymmetry": 0.48, "Vzz_axis": "along a (towards a neighbouring O)", "isotope": "121Sb", "quadrupole_coupling_size_MHz": 84.9, "highest_NQR_line_MHz": 24.5}, "O1": {"Vzz_1e21_V_per_m2": -10.2, "asymmetry": 0.77, "isotope": "17O", "quadrupole_coupling_size_MHz": 6.32, "highest_NQR_line_MHz": 1.74}, "O2": {"Vzz_1e21_V_per_m2": 11.8, "asymmetry": 0.67, "isotope": "17O", "quadrupole_coupling_size_MHz": 7.33, "highest_NQR_line_MHz": 2.05}, "O3": {"Vzz_1e21_V_per_m2": -8.78, "asymmetry": 0.61, "isotope": "17O", "quadrupole_coupling_size_MHz": 5.44, "highest_NQR_line_MHz": 1.53}, "O4": {"Vzz_1e21_V_per_m2": -11.0, "asymmetry": 0.78, "isotope": "17O", "quadrupole_coupling_size_MHz": 6.83, "highest_NQR_line_MHz": 1.87}}}, "structure": {"cell": {"a": 6.545, "b": 8.787, "c": 11.465}, "sites": [["Y", "4c", 0, 0.253, 0.25], ["Sb", "4a", 0, 0, 0], ["Sb", "8f", 0, 0.3769, 0.593], ["O", "4c", 0, 0.5472, 0.25], ["O", "8f", 0, 0.1613, 0.6201], ["O", "8f", 0, 0.3932, 0.076], ["O", "16h", 0.194, 0.1161, 0.1031]], "relaxed_in": "r²SCAN", "starting_structure": "a guess, made by putting other elements into another crystal's structure, and relaxing or resizing it with learned potentials"}, "ground_state": {"method": "r²SCAN", "program": "dft", "energy_above_hull_meV_per_atom": 26, "magnetic_order": "none"}, "notes_on_the_results": {"notes": ["By Löwdin's projections, Sb1's p orbital along the axis of Vzz holds 0.58 electrons, and the two across it 0.58 each on average; Sb2's p orbital along the axis of Vzz holds 0.60 electrons, and the two across it 0.58 each on average. These counts move charge from anions to cations, so they compare only between sites with like neighbours, and to about 0.03 electron. In our tests an imbalance of under 0.2 electron followed the gradient poorly.", "Where the asymmetry is near 1, Vzz's sign and axis say little.", "The remaining notes are on the crystal's structure and ground state.", "The crystal lies 26 meV per atom above another structure of this formula, one built by analogy with a form of YTa₃O₉, in space group P2_1/m."]}, "run_times": {"this_property": ["r²SCAN single point with electric field gradients (26 atoms, 144 k-points): 9 s on 16 vCPUs (AMD EPYC).", "r²SCAN single point (26 atoms, 144 k-points): 15 s on 16 vCPUs (AMD EPYC).", "Together these used 6.4 vCPU-minutes."]}}